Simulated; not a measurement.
{"formula": "SrMgAu", "space_group": "Pnma", "property": "surface energy and work function", "of": {"face": "(1 0 0)", "termination": "Sr, with Mg at 0.76 Å beneath it as cut"}, "method": {"name": "r²SCAN on a slab", "program": "dft", "known_error": "In our r²SCAN tests, work functions were 0.2 eV too low on average and up to 0.7 (37 faces of 16 crystals), and five elements' mean surface energies within 21% of measurement; compounds' are untested."}, "notes": ["The surface stress is rough: in our test on one face of a metal, it went from 0.8 to 1.9 N/m with the mesh and the thickness.", "The slab is bare and stoichiometric. A learned potential (PET-OMat) chose its cut and starting positions, from which r²SCAN relaxed it. A reconstruction may have been missed, and no other thickness was tried.", "The values leave out spin–orbit coupling."], "structure": {"cell": {"a": 7.757, "b": 4.536, "c": 8.963}, "sites": [["Sr", "4c", 0.0356, 0.25, 0.177], ["Mg", "4c", 0.1337, 0.25, 0.559], ["Au", "4c", 0.274, 0.25, 0.8781]], "relaxed_in": "r²SCAN", "starting_structure": "a calculated one from the Materials Cloud three-dimensional crystals database, as copied in the data set Massive Atomic Diversity", "slab": {"atoms": 24, "thickness_A": 15.5, "surface_cell": {"a": 4.54, "b": 8.96, "gamma": 90.0}}}, "values": {"surface_energy_J_per_m2": 0.74, "work_function_eV": 2.59, "tensile_surface_stress_averaged_over_directions_N_per_m": 1.1, "outer_atoms_move_out_from_slab_middle_A": {"Sr": -0.06}}, "ground_state": {"method": "r²SCAN", "program": "dft", "energy_above_hull_meV_per_atom": 0, "magnetic_order": "none"}, "notes_on_the_results": {"notes": ["The cut breaks 14.8 Sr–Mg (3.53 to 3.77 Å), 9.8 Sr–Au (3.34 Å), 4.9 Mg–Au (2.85 Å), 4.9 Mg–Mg (3.25 Å) and 4.9 Sr–Sr (3.94 Å) bonds per nm², for the two new faces together."]}, "run_times": {"this_property": ["The learned potential PET-OMat, first guess at the structure, which DFT may not use (12 atoms): 9 s on 4 vCPUs (Intel Xeon).", "The learned potential PET-OMat, screening and relaxations of candidate slabs, 3 runs (at most 112 atoms): from 31 s (1 face) to 3.0 min (13 faces) on 16 vCPUs (AMD EPYC), summing to 4.2 min.", "r²SCAN relaxation in a fixed cell, 3 runs (24 atoms, cell with vacuum, 4 steps): from 27 s (40 k-points) to 38 s (32 k-points) on 16 vCPUs, summing to 96 s.", "r²SCAN single point, 6 runs: from 14 s (12 atoms, 756 k-points) to 54 s (24 atoms, 84 k-points, cell with vacuum) on 16 vCPUs, summing to 3.1 min.", "Together these used 2.4 vCPU-hours.", "These runs were for 3 cuts of its faces together."]}}